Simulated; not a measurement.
{"formula": "La6ScSe8", "space_group": "Fm-3m", "property": "electric field gradients and quadrupole couplings", "method": {"name": "r²SCAN+rVV10", "program": "dft", "known_error": "In our tests on 74 crystals, 83 quadrupole couplings of various elements lay typically 10% from the measured ones, and within 25% four times in five, though small ones can be far off."}, "notes": ["The gradients are for atoms at rest. Vzz is the tensor's principal value of largest size. A coupling is the size of eQVzz/h, for the isotope's tabulated quadrupole moment Q (Stone, IAEA, INDC(NDS)-0833, 2021). A site's number counts its element's sites in the structure's order."], "caution": "Some of these results are doubtful; see the notes after them.", "structure": {"cell": {"a": 12.044}, "sites": [["La", "24d", 0, 0.25, 0.25], ["Sc", "4a", 0, 0, 0], ["Se", "8c", 0.25, 0.25, 0.25], ["Se", "24e", 0.2333, 0, 0]], "relaxed_in": "r²SCAN+rVV10", "starting_structure": "a guess, made by putting other elements into a known structure and scaling its cell"}, "values": {"sites": {"La": {"Vzz_1e21_V_per_m2": 3.08, "asymmetry": 0.47, "Vzz_axis": "along ⟨110⟩", "isotope": "139La", "quadrupole_coupling_size_MHz": 15.4, "highest_NQR_line_MHz": 3.21}, "Sc": {"Vzz_1e21_V_per_m2": 0.0}, "Se1": {"Vzz_1e21_V_per_m2": 0.0}, "Se2": {"Vzz_1e21_V_per_m2": 3.74, "asymmetry": 0.0}}}, "ground_state": {"method": "r²SCAN+rVV10", "program": "dft", "energy_above_hull_meV_per_atom": 30, "magnetic_order": "none"}, "notes_on_the_results": {"notes": ["At Se2, a coarser mesh of k-points may change the gradient by up to a quarter, or by 0.04 × 10²¹ V/m² where it is small."]}, "run_times": {"this_property": ["r²SCAN+rVV10 single point with electric field gradients (15 atoms, 432 k-points): 15 s on 16 vCPUs (Intel Xeon).", "r²SCAN+rVV10 single point with electric field gradients (15 atoms, 6×6×6 k-mesh): 20 s on 4 vCPUs (AMD EPYC).", "Together these used 5.3 vCPU-minutes."]}}